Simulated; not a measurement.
{"formula": "CdBeTe2", "space_group": "Pmc2_1", "property": "relaxed structure and formation energy", "method": {"name": "r²SCAN+rVV10", "program": "dft", "known_error": "On compounds with a large volume per atom in our tests, it missed measured formation enthalpies by 0.06 eV per atom and volumes by 1.7% on average. Its competing phases and elements may have used any of our builds. Put on one zero, their energies agreed within 0.13 meV per atom in nine of ten, but about one magnetic run in fifty ended in another state."}, "notes": ["A learned potential took the relaxation's first steps, and DFT finished it. No distortion of lower symmetry was looked for, except any that an order of spins or orbitals brings, so the crystal may be unstable against one.", "The values with spin–orbit coupling rest on a further run, with no atom moved. All the others leave it out.", "The hull is built from a list of measured and predicted phases of these elements, in the same method. Most of those were relaxed by a learned potential and then loosely by DFT, which in a few left the potential's cell as it was.", "A label such as Te1 counts that element's sites, in the structure's order.", "The formation energy is relative to hcp Cd, hcp Be and trigonal Te.", "The gap in r²SCAN+rVV10 is typically 20 to 30% too narrow, by our tests.", "With spin–orbit coupling a gap in r²SCAN+rVV10 is usually too narrow, so it needn't be nearer the real one than the gap without."], "values": {"formation_energy_eV_per_atom": -0.449, "energy_above_hull_meV_per_atom": 40, "cohesive_energy_eV_per_atom": 3.01, "band_gap_eV": 1.89, "gap_is_direct": false, "least_direct_gap_eV": 2.08, "density_g_per_cm3": 5.59, "volume_Å3_per_atom": 27.96, "magnetic_order": "none", "formation_energy_with_spin_orbit_eV_per_atom": -0.44, "band_gap_with_spin_orbit_eV": 1.7, "least_direct_gap_with_spin_orbit_eV": 1.87, "dimensions_of_bonding": 3, "is_polar": true, "nearest_neighbours_Å": {"Be–Te": 2.44, "Cd–Te": 2.8}, "neighbours": {"Cd": "4 Te (3 at 2.80 and 1 at 2.81 Å) [CdTe₄ tetrahedron, angles 98 to 113°]", "Be": "4 Te (1 at 2.44, 1 at 2.46 and 2 at 2.50 Å) [BeTe₄ tetrahedron, angles 107 to 115°]", "Te1": "2 Be at 2.50 Å (115° apart) and 2 Cd at 2.80 and 2.81 Å", "Te2": "2 Be at 2.44 and 2.46 Å (120° apart) and 2 Cd at 2.80 Å"}, "lowest_mixture_of_other_formulas": [{"formula": "BeTe", "space_group": "F-43m", "share_of_atoms": 0.5, "formation_energy_eV_per_atom": -0.461, "structure_is_from": "the Materials Project"}, {"formula": "CdTe", "space_group": "F-43m", "share_of_atoms": 0.5, "formation_energy_eV_per_atom": -0.517, "structure_is_from": "the Materials Project"}], "energy_above_that_mixture_meV_per_atom": 40}, "structure": {"cell": {"a": 4.213, "b": 7.512, "c": 7.067}, "sites": [["Cd", "2a", 0, 0.1721, 0], ["Be", "2b", 0.5, 0.343, 0.4931], ["Te", "2a", 0, 0.1895, 0.3964], ["Te", "2b", 0.5, 0.3661, 0.8405]], "relaxed_in": "r²SCAN+rVV10", "before_relaxation": {"source": "a calculated one from the Alexandria database", "space_group": "Pmc2_1", "cell": {"a": 4.254, "b": 7.589, "c": 7.129}, "sites": [["Cd", "2a", 0, 0.1712, 0], ["Be", "2b", 0.5, 0.3446, 0.493], ["Te", "2a", 0, 0.1923, 0.398], ["Te", "2b", 0.5, 0.3666, 0.8397]]}}, "notes_on_the_results": {"notes": ["Through its 4 Te, Cd shares corners with 4 Cd (Cd–Te–Cd 98 to 102°) and 8 Be. Through its 4 Te, Be shares corners with 8 Cd and 4 Be (Be–Te–Be 115 to 120°).", "Another structure of this formula, one built by analogy in space group I-42d, lies 22 meV per atom below the crystal. That structure has a formation energy of −0.471 eV per atom and 27.7 Å³ per atom, and is listed with 8 atoms in its primitive cell. On its own mesh of k-points, that structure's gap is 2.4 eV in r²SCAN+rVV10.", "No moments survive from a start with parallel spins.", "The band gap is indirect, from Γ to the zone-boundary point k = (0.5, 0.5, 0). The least direct gap lies at Γ. Here k is in the reciprocal axes of the conventional cell."]}, "run_times": {"relaxation_and_ground_state": ["The learned potential PET-MAD, first guess at the structure, which DFT may not use (8 atoms): 13 s on 4 vCPUs (AMD EPYC).", "r²SCAN+rVV10 single point, 3 runs (8 atoms): from 9 s (45 k-points) to 19 s (54 k-points, spin-polarised) on 4 vCPUs (AMD EPYC), summing to 42 s.", "r²SCAN+rVV10 relaxation (8 atoms, 54 k-points, 5 steps): 15 s on 4 vCPUs (AMD EPYC).", "r²SCAN+rVV10 single point with band energies, 3 runs (8 atoms, 54 k-points): from 13 s (bands at 25 k-points) to 23 s (bands at 69 k-points) on 4 vCPUs (AMD EPYC), summing to 49 s.", "r²SCAN+rVV10+SOC single point with band energies, 2 runs (8 atoms, 45 k-points): 11 s (bands at 12 k-points) and 11 s (with a search for the band edges over many further k-points) on 16 vCPUs (AMD EPYC).", "Together these used 14 vCPU-minutes."]}}